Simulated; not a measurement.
{"formula": "MgPt7Sb2", "space_group": "I4/mmm", "property": "optical response and colour of a metal", "method": {"name": "r²SCAN", "program": "dft", "known_error": "In our tests on 21 metals, its reflectance near 633 nm missed the measured one by 4 percentage points in the median, but by 19 to 28 in copper, TiN and AuAl₂, and in an earlier test by 38 in VN."}, "notes": ["The spectrum is that of independent particles, without local fields or spin–orbit coupling. The free electrons' damping isn't calculated, but taken as 0.1 eV. The transitions between bands are smeared by 0.1 eV, and their lifetimes, which would smooth peaks and dips, are left out.", "A reflectance is a flat surface's at normal incidence, and the colour is that of its mirror reflection in daylight. They and ε are means over polarisations. The film is free-standing and has that mean ε, and the sunlight is AM1.5G. The sphere is far smaller than the wavelength, and a value for a range is a mean over photon energy.", "The lowest plasmon is taken as the first energy at which ε₁ rises through zero with an ε₂ under 2, or under 5 if that zero is sharp. The strongest peak of energy loss can lie far higher. Over 8 eV ε₁ often grazes zero, so the plasmon can be many eV wide, and another zero could have counted. Its energy hasn't been tested against measurement."], "values": {"unscreened_plasma_energy_of_free_electrons_eV": 5.52, "least_unscreened_plasma_energy_over_polarisations_eV": 5.36, "polarisation_of_plasmon_and_onset": "none, as they are those of the mean ε", "lowest_plasmon_eV": 19.75, "interband_onset_eV": null, "reflectance_percent": {"450 nm": 61, "550 nm": 63, "633 nm": 66, "650 nm": 66}, "permittivity_at_633_nm": {"ε1": -8.4, "ε2": 26}, "interband_ε2": {"0.5 eV": 47, "0.75 eV": 43, "1 eV": 41, "1.25 eV": 26, "1.5 eV": 27, "2 eV": 25, "3 eV": 12, "5 eV": 6.6}, "plasmonic_quality_−ε1/ε2_at_633_nm": 0.32, "colour_CIELAB": {"L*": 84, "a*": 2, "b*": 2, "C*": 3}, "sunlight_absorbed_by_an_opaque_piece_percent": 35, "daylight_through_a_10_nm_film_percent": 19, "width_of_hyperbolic_range_eV": 0.0, "absorption_of_a_small_sphere_in_water_um2_per_um3": {"400 to 700 nm": 14, "700 to 1350 nm": 4.3}, "mean_interband_ε2_from_800_to_2500_nm": 36}, "structure": {"cell": {"a": 3.952, "c": 22.655}, "sites": [["Mg", "2a", 0, 0, 0], ["Pt", "2b", 0, 0, 0.5], ["Pt", "4d", 0, 0.5, 0.25], ["Pt", "8g", 0, 0.5, 0.0874], ["Sb", "4e", 0, 0, 0.3323]], "relaxed_in": "r²SCAN", "starting_structure": "a calculated one from the Alexandria database"}, "ground_state": {"method": "r²SCAN", "program": "dft", "energy_above_hull_meV_per_atom": 17, "magnetic_order": "none"}, "notes_on_the_results": {"notes": ["The free electrons' plasma energy is 5.52 eV (5.4 across c and 5.8 along c). The mean ε₁ first rises through zero at 9.23 eV, but with an ε₂ of 3.2 that is too damped to count as a plasmon. With such a loss a zero counts only if its width is under a fifth of its energy, and this one's width is 6.26 eV. The lowest zero that is sharp, or has little loss, is the plasmon at 19.75 eV.", "The mean ε₂ of the transitions between bands is already over 1 at 0.3 eV, the lowest energy that is looked at, so no onset is given. A clear window, in which it stays under 1 just above the plasmon, is looked for only where the plasmon lies under 5 eV.", "At 633 nm, by axis, ε is −4.0 + 29i across c and −17 + 21i along c. Depending on the polarisation, it reflects 62% across c and 73% along c, a contrast of 11 points.", "The absorption of a small sphere of it in water has no strong, clear peak between 0.5 and 5 eV, but rises to 72 μm² per μm³ by 5 eV. The sphere's plasmon needs ε₁ near −3.5 and a small ε₂.", "From 1.33 eV to 1.81 eV, ε₁ is negative for one polarisation and positive for another, and that is the widest of several such stretches. But to count as hyperbolic it has to be larger in size than ε₂ in both, and no such range is 0.05 eV wide. Within that stretch it comes nearest at 1.52 eV, where ε is 7.0 + 26i across c and −17 + 35i along c."]}, "run_times": {"this_property": ["r²SCAN single point with independent-particle optics (10 atoms, 324 k-points, 162-point k-mesh for the optics, 172 bands, k·p interpolation between the k-points): 2.0 min on 4 vCPUs (AMD EPYC)."]}}